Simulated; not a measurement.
{"formula": "KZn4As2P", "space_group": "P4/mmm", "property": "electric field gradients and quadrupole couplings", "method": {"name": "r²SCAN", "program": "dft", "known_error": "In our tests on 74 crystals, 83 quadrupole couplings of various elements lay typically 10% from the measured ones, and within 25% four times in five, though small ones can be far off."}, "notes": ["The gradients are for atoms at rest. Vzz is the tensor's principal value of largest size. A coupling is the size of eQVzz/h, for the isotope's tabulated quadrupole moment Q (Stone, IAEA, INDC(NDS)-0833, 2021)."], "caution": "The crystal's structure or ground state is in some doubt; see the notes after the results.", "values": {"sites": {"K": {"Vzz_1e21_V_per_m2": -0.25, "asymmetry": 0.0, "isotope": "39K", "quadrupole_coupling_size_MHz": 0.36, "highest_NQR_line_MHz": 0.18}, "Zn": {"Vzz_1e21_V_per_m2": -4.89, "asymmetry": 0.55, "isotope": "67Zn", "quadrupole_coupling_size_MHz": 14.4, "highest_NQR_line_MHz": 4.11}, "As": {"Vzz_1e21_V_per_m2": 0.156, "asymmetry": 0.0, "Vzz_axis": "along c", "isotope": "75As", "quadrupole_coupling_size_MHz": 1.17, "highest_NQR_line_MHz": 0.587}, "P": {"Vzz_1e21_V_per_m2": -0.45, "asymmetry": 0.0}}}, "structure": {"cell": {"a": 4.086, "c": 10.085}, "sites": [["K", "1a", 0, 0, 0], ["Zn", "4i", 0, 0.5, 0.3449], ["As", "2h", 0.5, 0.5, 0.2059], ["P", "1b", 0, 0, 0.5]], "relaxed_in": "r²SCAN", "starting_structure": "a calculated one, made by putting other elements into a structure from the Materials Project or the Crystallography Open Database and relaxing it with the learned potential PET-OMat"}, "ground_state": {"method": "r²SCAN", "program": "dft", "energy_above_hull_meV_per_atom": 10, "magnetic_order": "none"}, "notes_on_the_results": {"notes": ["By Löwdin's projections, As's p orbital along the axis of Vzz holds 1.55 electrons, and the two across it 1.52 each on average. These counts move charge from anions to cations, so they compare only between sites with like neighbours, and to about 0.03 electron. In our tests an imbalance of under 0.2 electron followed the gradient poorly.", "The remaining notes are on the crystal's structure and ground state.", "In r²SCAN, a gap as narrow as this crystal's is often half the real one, or less."]}, "run_times": {"this_property": ["r²SCAN single point with electric field gradients (8 atoms, 256 k-points): 17 s on 4 vCPUs (Intel Xeon).", "r²SCAN single point (8 atoms, 256 k-points): 16 s on 4 vCPUs (Intel Xeon).", "Together these used 2.2 vCPU-minutes."]}}